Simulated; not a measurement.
{"formula": "MgFeGaO4", "space_group": "Imma", "property": "lattice thermal conductivity", "of": {"temperature_K": 300}, "method": {"name": "the phonons' Boltzmann equation with three-phonon, four-phonon and isotope scattering but none by spins, and wave-like tunnelling between branches, on forces from r²SCAN+U", "program": "The DFT code, phono3py 4.13 and FourPhonon 1.3, with our own scripts for the force constants", "known_error": "In our test of r²SCAN near 300 K on 44 crystals that are bonded in three dimensions, it lay typically 13% above single crystals' measured values and 50% above polycrystals', and one in ten was off by a factor of 2. None of those was a metal or a magnet, or held hydrogen."}, "notes": ["The conductivity is a mean over directions, for the perfect lattice as it is at 0 K, whether or not that survives to this temperature.", "The force constants were fitted to the forces in 50 randomly displaced supercells, with Born charges found by perturbation theory with PBEsol+U, on the crystal as relaxed in that, with a U of 3.5 eV on Fe.", "The forces are those of the antiferromagnetic state that was calculated, at 0 K. Heat that the spins carry is left out, and so is their scattering of phonons. That scattering would lower the lattice's part, above all where the spins are disordered. In our test at 300 K, MnF₂, MnO and MnTe, and NiO and Fe₂O₃ with a U, came out at 0.7 to 1.4 times their measured conductivities, but Cr₂O₃ at 3.4 times.", "The strongest bonds set the cubic forces' share, which says little of a loosely held atom.", "The carriers' medians are weighted by the heat that each mode carries, and that of the free path needn't be the product of the other two. These medians follow whichever modes still carry the heat, so more scattering can raise them.", "Branches are counted from the lowest at each wavevector.", "The phonons' mesh has 490 wavevectors, and a listed mode's share of the heat is that of all its equivalent wavevectors together. The modes nearest Γ also stand for the longer waves that the mesh misses, so their shares, and those of the lowest frequencies, depend on the mesh.", "Tunnelling between branches is in the conductivity, and is left out of the shares of the heat and of the medians.", "The crystal is taken as perfectly ordered, and any mixing of its elements on one kind of site, as in a solid solution, would usually lower the conductivity, and greatly if their masses differ widely.", "An element's sites are numbered in the order in which the structure lists them.", "The heat capacity and the diffusivity too are the vibrations' alone.", "Wavevectors q are in the reciprocal axes of the conventional cell.", "The remaining notes are on the crystal's structure and ground state.", "In our tests on oxides, the gap in r²SCAN with a U missed measured ones by 0.5 eV on average, and was about as often too wide as too narrow.", "r²SCAN+U can choose the wrong magnetic order, or give one to a crystal that really has none."], "structure": {"cell": {"a": 5.948, "b": 5.929, "c": 8.426}, "sites": [["Mg", "4e", 0, 0.25, 0.6259], ["Fe", "4c", 0.25, 0.25, 0.25], ["Ga", "4a", 0, 0, 0], ["O", "8h", 0, 0.0182, 0.2367], ["O", "8i", 0.226, 0.25, 0.0084]], "relaxed_in": "r²SCAN+U (U = 2.5 eV on Fe)", "starting_structure": "a calculated one, made by putting other elements into a structure from the Materials Project or the Crystallography Open Database and relaxing it with the learned potential PET-OMat"}, "values": {"conductivity_W_per_m_K": 21, "conductivity_by_axis_W_per_m_K": {"a": 21, "b": 21, "c": 22}, "isotopically_pure_conductivity_W_per_m_K": 21, "conductivity_in_100_nm_grains_W_per_m_K": 9.0, "frequency_below_which_heat_is_carried_in_100_nm_grains_cm-1": {"50%": 101, "90%": 267}, "percent_of_heat_by_the_lowest_three_branches_in_100_nm_grains": 77, "lattice_thermal_diffusivity_mm2_per_s": 7.2, "isochoric_heat_capacity_MJ_per_m3_K": 2.93, "heat_carriers": {"median_free_path_nm": 150, "median_speed_km_per_s": 4.4, "median_lifetime_ps": 30, "percent_of_heat_capacity_that_carries_half_the_heat": 0.44}, "frequency_below_which_heat_is_carried_cm-1": {"50%": 74, "90%": 141}, "percent_of_heat_by_frequency_cm-1": {"0 to 50": 23, "50 to 75": 29, "75 to 100": 20, "100 to 125": 14, "125 to 150": 5, "150 to 175": 2, "175 to 200": 1, "200 to 225": 1, "225 to 250": 1, "over 250": 5}, "percent_of_heat_by_branch": {"1": 25, "2": 41, "3": 24, "4": 1, "5": 1, "6": 2, "7 to 42": 7}, "modes_that_carry_the_most_heat": [{"branch": 2, "at": "q = (1/7, 0, 0)", "equivalent_wavevectors": 2, "frequency_cm-1": 38, "speed_km_per_s": 4.7, "lifetime_ps": 180, "percent_of_heat": 4.0}, {"branch": 2, "at": "q = (1/7, 1/7, 1/5)", "equivalent_wavevectors": 8, "frequency_cm-1": 65, "speed_km_per_s": 4.5, "lifetime_ps": 62, "percent_of_heat": 3.9}, {"branch": 3, "at": "q = (1/7, 0, 0)", "equivalent_wavevectors": 2, "frequency_cm-1": 63, "speed_km_per_s": 7.6, "lifetime_ps": 65, "percent_of_heat": 3.8}, {"branch": 3, "at": "q = (0, 1/7, 0)", "equivalent_wavevectors": 2, "frequency_cm-1": 64, "speed_km_per_s": 7.8, "lifetime_ps": 62, "percent_of_heat": 3.8}, {"branch": 2, "at": "q = (0, 1/7, 0)", "equivalent_wavevectors": 2, "frequency_cm-1": 38, "speed_km_per_s": 4.7, "lifetime_ps": 160, "percent_of_heat": 3.7}, {"branch": 1, "at": "q = (0, 0, 1/5)", "equivalent_wavevectors": 2, "frequency_cm-1": 37, "speed_km_per_s": 4.6, "lifetime_ps": 170, "percent_of_heat": 3.6}, {"branch": 2, "at": "q = (0, 0, 1/5)", "equivalent_wavevectors": 2, "frequency_cm-1": 38, "speed_km_per_s": 4.7, "lifetime_ps": 160, "percent_of_heat": 3.5}, {"branch": 3, "at": "q = (0, 1/7, 1/5)", "equivalent_wavevectors": 4, "frequency_cm-1": 91, "speed_km_per_s": 7.7, "lifetime_ps": 30, "percent_of_heat": 3.0}], "heat_capacity_weighted_anharmonic_linewidth_percent_of_frequency": 1.6, "cubic_forces_at_classical_thermal_displacements_percent_of_harmonic": 15, "four_phonon_percent_of_heat_carrying_phonons_scattering": 3, "tunnelling_percent_of_conductivity": 2}, "ground_state": {"method": "r²SCAN+U", "program": "dft", "energy_above_hull_meV_per_atom": 38, "magnetic_order": "antiferromagnetic"}, "notes_on_the_results": {"notes": ["The conductivity would be 4% higher without four-phonon scattering, and unchanged in the relaxation-time approximation.", "Our own correction for the longest sound waves, which phono3py's mesh samples poorly, gives 19% of the conductivity.", "The grains' walls are taken to scatter every phonon. The conductivity in grains includes 0.52 W/(m K) of tunnelling, which was calculated again with the walls' scattering added to the modes' widths.", "By the fitted force constants, the lowest optical mode at Γ is 133 cm⁻¹, with 70% of its kinetic energy on Fe and 24% on Ga; and the lowest mode of the waves that double the cell, at q = (0, 1/2, 1/2), is 97 cm⁻¹, moving the atoms mostly along a, with 44% of its kinetic energy on Fe, 26% on Ga and 25% on O (15% on O1). A mode can be low because its atoms are heavy, so these shares needn't show which atom is held most loosely.", "A separate calculation of its harmonic spectrum, by frozen waves, found no imaginary mode at its own wavevectors."]}, "run_times": {"this_property": ["Drawing of randomly displaced supercells: 3 s on 4 vCPUs (AMD EPYC).", "r²SCAN+U single point, 54 runs (spin-polarised): from 14 s (84 atoms, 4 k-points) to 69 s (140 atoms, 6 k-points) on 16 vCPUs (AMD EPYC), summing to 27 min.", "PBEsol+U single point (28 atoms, 36 k-points, spin-polarised): 16 s on 4 vCPUs (AMD EPYC).", "PBEsol+U single point (28 atoms, 150 k-points, spin-polarised): 10 s on 16 vCPUs (AMD EPYC).", "PBEsol+U relaxation (28 atoms, 36 k-points, spin-polarised, 5 steps): 9 s on 16 vCPUs (AMD EPYC).", "PBEsol+U single point with band energies, 2 runs (28 atoms, 150 k-points, spin-polarised): 11 s (bands at 8 k-points) and 29 s (bands at 73 k-points) on 16 vCPUs (AMD EPYC).", "PBEsol+U DFPT permittivity and Born charges with their ground state (28 atoms, 72 k-points, further k-points of its own for the field's response, spin-polarised): 73 s on 16 vCPUs (AMD EPYC).", "phono3py and FourPhonon, phonon Boltzmann transport with three-phonon scattering and randomly sampled four-phonon processes, after a fit of force constants to given forces (14 atoms, 490 three-phonon q-points): 4.5 min on 16 vCPUs (AMD EPYC).", "Together these used 9.0 vCPU-hours."]}}